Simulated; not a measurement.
{"series": "Core levels after adsorption of oxidants on hydroxylated wurtzite ZnO(0001), with 5.6 bridging OH per nm²", "what_changes": "the oxidant", "about": "These values are gathered from the members' own records, and the series may have further members that aren't given here. A pair of members is compared in the methods that have both. The methods disagree on it if two put it in opposite orders, each by more than any stated margin, and it's otherwise too close to tell if one is within that margin. Signs are counted likewise. A percentage is null where the mean size is within the margin. Agreement between methods doesn't show that they're right.", "quantities": [{"quantity": "O 1s binding energy from the clean face's vacuum level, in eV", "methods_and_checks": ["Plane-wave PAW DFT in VASP 6.6.1, as the difference of total energies with and without a core hole, corrected on a surface for the hole's periodic images. Each functional takes the same structure, which r²SCAN+rVV10 in our DFT code relaxed, mostly from a learned potential's proposal. Each element's binding energies are tied to one measured line, so the functionals' agreement on their size shows little, and it's their changes between members that test them. The runs have a frozen core, and on our test molecules r²SCAN's 2p shifts of Al, Si, P and S were on average 6 to 7% larger than all-electron PySCF's, by up to 0.6 eV, and some metals' were off by as large a share or more. A small shift whose initial- and final-state parts nearly cancel can be off by a larger one. A member with unlike atoms of an element gives the sort that its note names. Unless the quantity names an element, that atom can be of another element from one member to the next, as the one that binds comes first. Outside metals each face has its own zero, its vacuum level, so a change of binding energy between faces includes that of their potentials, and spectra wouldn't show it as it stands. Members can differ in their site and coverage, and their own records have the known errors."], "members": [{"member": "H2O", "note": "1s of O in H2O, bonded to 2 H, and to Zn of the surface; its own record has a doubt", "r²SCAN": 535.4, "HSE06": 535.38, "PBEsol": 535.38}, {"member": "H2O2", "note": "1s of O in H2O2, bonded to H and O, and to Zn of the surface; its own record has a doubt. Its energy was slow to settle, probably as electrons drifted into a level that the hole pulls down, so every functional's value may include some or all of that transfer.", "r²SCAN": 535.81, "HSE06": 535.9, "PBEsol": 535.87}, {"member": "CO2", "note": "1s of O in CO2, bonded to C, and to Zn of the surface; its own record has a doubt", "r²SCAN": 534.4, "HSE06": 534.36, "PBEsol": 534.48}], "agreement": {"margin": 0.1, "all methods": {"on_each_member's_sign": {"agree": 3, "disagree": 0}, "on_each_pair's_order": {"agree": 3, "disagree": 0}}, "HSE06 against r²SCAN": {"on_each_member's_sign": {"agree": 3, "disagree": 0}, "on_each_pair's_order": {"agree": 3, "disagree": 0}, "mean_difference": 0.01, "mean_absolute_difference_as_percent_of_the_mean_size": 0.0, "mean_absolute_difference_in_changes_between_members_as_percent_of_their_mean_size": 9.2}, "PBEsol against r²SCAN": {"on_each_member's_sign": {"agree": 3, "disagree": 0}, "on_each_pair's_order": {"agree": 3, "disagree": 0}, "mean_difference": 0.04, "mean_absolute_difference_as_percent_of_the_mean_size": 0.0, "mean_absolute_difference_in_changes_between_members_as_percent_of_their_mean_size": 7.1}}}, {"quantity": "shift of the named atom's line from the free molecule's, in eV", "methods_and_checks": ["Plane-wave PAW DFT in VASP 6.6.1, as the difference of total energies with and without a core hole, corrected on a surface for the hole's periodic images. Each functional takes the same structure, which r²SCAN+rVV10 in our DFT code relaxed, mostly from a learned potential's proposal. Each element's binding energies are tied to one measured line, so the functionals' agreement on their size shows little, and it's their changes between members that test them. The runs have a frozen core, and on our test molecules r²SCAN's 2p shifts of Al, Si, P and S were on average 6 to 7% larger than all-electron PySCF's, by up to 0.6 eV, and some metals' were off by as large a share or more. A small shift whose initial- and final-state parts nearly cancel can be off by a larger one. A member with unlike atoms of an element gives the sort that its note names. Unless the quantity names an element, that atom can be of another element from one member to the next, as the one that binds comes first. Outside metals each face has its own zero, its vacuum level, so a change of binding energy between faces includes that of their potentials, and spectra wouldn't show it as it stands. Members can differ in their site and coverage, and their own records have the known errors."], "members": [{"member": "H2O", "note": "1s of O in H2O, bonded to 2 H, and to Zn of the surface; counted from free H2O's O bonded to 2 H; its own record has a doubt", "r²SCAN": -4.5, "HSE06": -4.52, "PBEsol": -4.52}, {"member": "H2O2", "note": "1s of O in H2O2, bonded to H and O, and to Zn of the surface; counted from free H2O2's O bonded to H and O; its own record has a doubt. Its energy was slow to settle, probably as electrons drifted into a level that the hole pulls down, so every functional's value may include some or all of that transfer.", "r²SCAN": -5.07, "HSE06": -5.0, "PBEsol": -5.1}, {"member": "CO2", "note": "1s of O in CO2, bonded to C, and to Zn of the surface; counted from free CO2's O bonded to C; its own record has a doubt", "r²SCAN": -7.04, "HSE06": -7.07, "PBEsol": -6.94}], "agreement": {"margin": 0.1, "all methods": {"on_each_member's_sign": {"agree": 3, "disagree": 0}, "on_each_pair's_order": {"agree": 3, "disagree": 0}}, "HSE06 against r²SCAN": {"on_each_member's_sign": {"agree": 3, "disagree": 0}, "on_each_pair's_order": {"agree": 3, "disagree": 0}, "mean_difference": 0.00667, "mean_absolute_difference_as_percent_of_the_mean_size": 0.7, "mean_absolute_difference_in_changes_between_members_as_percent_of_their_mean_size": 3.9}, "PBEsol against r²SCAN": {"on_each_member's_sign": {"agree": 3, "disagree": 0}, "on_each_pair's_order": {"agree": 3, "disagree": 0}, "mean_difference": 0.0167, "mean_absolute_difference_as_percent_of_the_mean_size": 0.9, "mean_absolute_difference_in_changes_between_members_as_percent_of_their_mean_size": 5.1}}}, {"quantity": "shift from the substrate's own line, of a surface atom that the species has changed, in eV", "methods_and_checks": ["Plane-wave PAW DFT in VASP 6.6.1, as the difference of total energies with and without a core hole, corrected on a surface for the hole's periodic images. Each functional takes the same structure, which r²SCAN+rVV10 in our DFT code relaxed, mostly from a learned potential's proposal. Each element's binding energies are tied to one measured line, so the functionals' agreement on their size shows little, and it's their changes between members that test them. The runs have a frozen core, and on our test molecules r²SCAN's 2p shifts of Al, Si, P and S were on average 6 to 7% larger than all-electron PySCF's, by up to 0.6 eV, and some metals' were off by as large a share or more. A small shift whose initial- and final-state parts nearly cancel can be off by a larger one. A member with unlike atoms of an element gives the sort that its note names. Unless the quantity names an element, that atom can be of another element from one member to the next, as the one that binds comes first. Outside metals each face has its own zero, its vacuum level, so a change of binding energy between faces includes that of their potentials, and spectra wouldn't show it as it stands. Members can differ in their site and coverage, and their own records have the known errors."], "members": [{"member": "H2O", "note": "2p3/2 of surface Zn bonded to 3 O, and to O of the species; its own record has a doubt. Its polar slab has a field that, by a PBEsol test of one ending, lowers the top's lines against the substrate's own by roughly 0.2 eV, which can be most of a shift.", "r²SCAN": 0.37, "HSE06": 0.44, "PBEsol": 0.31}, {"member": "H2O2", "note": "2p3/2 of surface Zn bonded to 3 O, and to O of the species; its own record has a doubt. Its polar slab has a field that, by a PBEsol test of one ending, lowers the top's lines against the substrate's own by roughly 0.2 eV, which can be most of a shift.", "r²SCAN": 0.13, "HSE06": 0.19, "PBEsol": 0.06}, {"member": "CO2", "note": "2p3/2 of surface Zn bonded to 3 O, and to O of the species; its own record has a doubt. Its polar slab has a field that, by a PBEsol test of one ending, lowers the top's lines against the substrate's own by roughly 0.2 eV, which can be most of a shift.", "r²SCAN": 0.12, "HSE06": 0.17, "PBEsol": 0.09}], "agreement": {"margin": 0.1, "all methods": {"on_each_member's_sign": {"agree": 1, "disagree": 0, "too_close_to_tell": 2}, "on_each_pair's_order": {"agree": 2, "disagree": 0, "too_close_to_tell": 1}}, "HSE06 against r²SCAN": {"on_each_member's_sign": {"agree": 3, "disagree": 0}, "on_each_pair's_order": {"agree": 2, "disagree": 0, "too_close_to_tell": 1}, "mean_difference": 0.06, "mean_absolute_difference_as_percent_of_the_mean_size": 29.0, "mean_absolute_difference_in_changes_between_members_as_percent_of_their_mean_size": 8.0}, "PBEsol against r²SCAN": {"on_each_member's_sign": {"agree": 1, "disagree": 0, "too_close_to_tell": 2}, "on_each_pair's_order": {"agree": 2, "disagree": 0, "too_close_to_tell": 1}, "mean_difference": -0.0533, "mean_absolute_difference_as_percent_of_the_mean_size": 25.8, "mean_absolute_difference_in_changes_between_members_as_percent_of_their_mean_size": 16.0}}}]}